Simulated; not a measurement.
{"formula": "Cs3RbK2F6", "space_group": "C2/m", "property": "Bader charges", "method": {"name": "r²SCAN, with Bader's analysis of the density", "program": "our DFT code", "known_error": "In our tests on over 100 crystals, our DFT code's and VASP's mean charges of an element differed by 0.01 e in the median, and by about 0.3 e at most, in perchlorates, where our DFT code's match a calculation with all the electrons."}, "notes": ["A Bader charge is not an oxidation state: in a salt it's usually smaller, and in an alloy it also counts how the atoms share the space.", "Our own script averages the atoms' charges, and gives any maximum of the density on a bond between two like atoms of a non-metal or metalloid to those atoms.", "The remaining notes are on the crystal's structure and ground state.", "The gap of a halide in r²SCAN is typically 25 to 35% too narrow, by our tests."], "structure": {"cell": {"a": 6.99, "b": 12.104, "c": 7.032, "beta": 109.35}, "sites": [["Cs", "2a", 0, 0, 0], ["Cs", "4g", 0, 0.3346, 0], ["Rb", "2d", 0, 0.5, 0.5], ["K", "4h", 0, 0.1668, 0.5], ["F", "4i", 0.2306, 0, 0.7222], ["F", "8j", 0.2464, 0.3282, 0.7243]], "relaxed_in": "r²SCAN", "starting_structure": "a calculated one from the Alexandria database"}, "values": {"mean_charges_e": {"Cs": 0.88, "Rb": 0.88, "K": 0.88, "F": -0.88}, "mean_basin_volumes_Å3": {"Cs": 34.4, "Rb": 26.3, "K": 20.6, "F": 18.3}}, "ground_state": {"method": "r²SCAN", "program": "our DFT code", "energy_above_hull_meV_per_atom": 18, "magnetic_order": "none"}, "run_times": {"this_property": ["Our DFT code, r²SCAN single point with Bader charges (12 atoms, 135 k-points): 27 s on 4 vCPUs (Intel Xeon)."]}}